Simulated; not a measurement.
{"formula": "EuHf(SO4)3", "space_group": "R3c", "property": "Bader charges", "method": {"name": "r²SCAN, with Bader's analysis of the density", "program": "our DFT code", "known_error": "In our tests on over 100 crystals, our DFT code's and VASP's mean charges of an element differed by 0.01 e in the median, and by about 0.3 e at most, in perchlorates, where our DFT code's match a calculation with all the electrons."}, "notes": ["A Bader charge is not an oxidation state: in a salt it's usually smaller, and in an alloy it also counts how the atoms share the space.", "Our own script averages the atoms' charges, and gives any maximum of the density on a bond between two like atoms of a non-metal or metalloid to those atoms.", "The values leave out spin–orbit coupling.", "The remaining notes are on the crystal's structure and ground state.", "r²SCAN can make the volume of a compound of divalent Eu 5% too small.", "Going by its formulas, the lowest mixture of competing phases holds more trivalent Eu than the crystal does. r²SCAN binds that ion too weakly, and so puts the crystal too low against that mixture, by up to about 40 meV per atom.", "r²SCAN puts europium's filled 4f states too high, so the real gap may be much wider than r²SCAN's.", "With spin–orbit coupling a gap in r²SCAN is usually too narrow, so it needn't be nearer the real one than the gap without.", "r²SCAN can choose the wrong magnetic order, or give one to a crystal that really has none."], "caution": "The crystal's structure or ground state is in some doubt; see the notes after the results.", "structure": {"cell": {"a": 9.086, "c": 23.346}, "sites": [["Eu", "6a", 0, 0, 0.0005], ["Hf", "6a", 0, 0, 0.2212], ["S", "18b", 0.0878, 0.3679, 0.2884], ["O", "18b", 0.0143, 0.2008, 0.573], ["O", "18b", 0.02, 0.2722, 0.9767], ["O", "18b", 0.0999, 0.2135, 0.2724], ["O", "18b", 0.2165, 0.4518, 0.3358]], "relaxed_in": "r²SCAN", "starting_structure": "a guess, made by putting other elements into another crystal's structure, and relaxing or resizing it with learned potentials"}, "values": {"mean_charges_e": {"Eu": 1.76, "Hf": 2.84, "S": 4.13, "O": -1.41}, "mean_basin_volumes_Å3": {"Eu": 19.9, "Hf": 10.2, "S": 3.5, "O": 16.9}}, "ground_state": {"method": "r²SCAN", "program": "our DFT code", "energy_above_hull_meV_per_atom": 18, "magnetic_order": "ferromagnetic", "kind_of_order_is_decided_in_this_method": false}, "notes_on_the_results": {"notes": ["The basins leave out 13% of the cell, where the density is under 0.001 electrons per bohr³.", "The remaining notes are on the crystal's structure and ground state.", "The magnetic order is undecided, since the lowest states are too close to rank with confidence.", "The ground state's band edges weren't searched for again with spin–orbit coupling, so its gap with that may be too wide."]}, "run_times": {"this_property": ["Our DFT code, r²SCAN single point with Bader charges (34 atoms, 4×4×4 k-mesh, spin-polarised): 2.0 min on 16 vCPUs (Intel Xeon)."]}}